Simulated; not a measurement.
{"formula": "Ca2MnIrO6", "space_group": "P2_1/c", "property": "magnetic ground state among collinear orders", "method": {"name": "r²SCAN+U (U = 1.7 eV on Mn)", "program": "dft", "known_error": "On oxides and halides with a U in our tests, it told rightly whether a magnet has a net moment or is an antiferromagnet in 158 of 184, missed measured ordered moments by 0.3 μB on average, and gave an order to 10 of 11 that really have none. Its competing phases and elements may have used any of our builds. Put on one zero, their energies agreed within 0.13 meV per atom in nine of ten, but about one magnetic run in fifty ended in another state."}, "notes": ["The moments are spins alone, and a site's is that within a sphere whose radius is about 0.4 of its atom's shortest bond. That holds only a third to three quarters of a 4d or 5d ion's spin.", "A label such as O1 counts that element's sites, in the structure's order.", "The values with spin–orbit coupling rest on a further run, with no atom moved and the spins started along c. All the others leave it out.", "The polarisation is averaged over about 0.1 eV.", "The magnetic orders were compared without spin–orbit coupling, which is strong on Ir, and can change which is lowest."], "caution": "Some of these results are doubtful; see the notes after them.", "structure": {"cell": {"a": 5.368, "b": 5.608, "c": 9.175, "beta": 124.96}, "sites": [["Ca", "4e", 0.2643, 0.0597, 0.752], ["Mn", "2a", 0, 0, 0], ["Ir", "2d", 0.5, 0, 0.5], ["O", "4e", 0.1517, 0.0331, 0.2469], ["O", "4e", 0.2578, 0.6915, 0.0484], ["O", "4e", 0.3505, 0.2027, 0.0489]], "relaxed_in": "r²SCAN+U (U = 1.7 eV on Mn)", "starting_structure": "a calculated one from the Materials Project"}, "values": {"magnetic_order": "ferrimagnetic", "kind_of_order_is_decided_in_this_method": false, "net_moment_μB_per_formula_unit": 2.0, "magnetisation_T": 0.21, "site_moments_μB": {"Mn": 3.35, "Ir": -0.75, "O1": -0.09, "O2": -0.18, "O3": -0.08}, "spin_polarisation_at_fermi_level_percent": 100, "whole_band_gap_of_the_insulating_spin_eV": 2.18, "with_spin_orbit": {"sizes_of_spin_moments_μB": {"Mn": 3.34, "Ir": 0.68, "O": 0.11}, "net_spin_moment_μB_per_formula_unit": 2.16}, "without_it_on_the_same_k_points": {"sizes_of_spin_moments_μB": {"Mn": 3.35, "Ir": 0.75, "O": {"from": 0.08, "to": 0.18}}, "net_spin_moment_μB_per_formula_unit": 2.0}, "list_of_orders": [{"order": "the ground state's order (spins opposed in all of the Ir–Mn pairs at 3.74 Å, all at 3.91 Å and none of the Mn–Mn pairs at 5.42 Å)", "energy_meV_per_magnetic_atom": -99}, {"order": "spins opposed in half of the Ir–Mn pairs at 3.74 Å, all at 3.91 Å and none of the Mn–Mn pairs at 5.42 Å", "energy_meV_per_magnetic_atom": -82}, {"order": "spins opposed in none of the Ir–Mn pairs at 3.74 Å, all at 3.91 Å and none of the Mn–Mn pairs at 5.42 Å", "energy_meV_per_magnetic_atom": -74}, {"order": "parallel spins", "energy_meV_per_magnetic_atom": 0}]}, "ground_state": {"method": "r²SCAN+U", "program": "dft", "energy_above_hull_meV_per_atom": 29}, "notes_on_the_results": {"notes": ["By their coarse meshes of k-points, the list's energies can be several meV off.", "Spins are opposed in all of the Ir–Mn pairs at 3.76 Å and in all at 3.88 Å. The pairs that O bridges at over 140° are Ir–O–Mn at 3.76 Å (148°) and 3.88 Å (149 to 150°), all opposed.", "This is the lowest state found from 19 collinear starts. The list's distances and energies, per Mn or Ir atom, are from rougher runs with fewer k-points, on the structure relaxed from parallel spins. With the two compared states relaxed and with the full k-points, this state lies 109 meV per Mn or Ir atom below parallel spins. The list leaves out further states, from −72 up.", "The electrons with a U may settle in several states, and this is the lowest that a search found in this cell.", "It is a half-metal, with its gap in the minority spin.", "The crystal comes out as a metal with its U, which suits insulators: a U favours moments, and an order of charges or orbitals that would open a gap can be missed.", "Spin–orbit coupling takes the ground state's density of states at the Fermi level from 0.07 to 0.11 per eV per atom."]}}